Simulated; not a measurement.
{"formula": "RaCo3V2O8(OH)2", "space_group": "R-3m", "property": "band gap", "method": {"name": "HSE06, without phonons or spin–orbit coupling, but for the values that name the coupling", "program": "dft", "known_error": "In our tests on 44 magnetic insulators of 3d metals, HSE06 missed the measured gap, mostly an edge of absorption, by 0.7 eV on average, and was usually too wide."}, "notes": ["The least direct gap is taken within one spin.", "Excitations within a partly filled d shell can absorb light far below this gap.", "That is with the moments along c, and is only an estimate, since a magnet's band edges may be other states in the two methods.", "Coordinates of k are in the reciprocal axes of the conventional cell.", "The remaining notes are on the crystal's structure and ground state.", "Nearly all the compounds of Ra from which the hull is built are copies of like elements' compounds, so a missing competing phase is likelier than usual.", "r²SCAN+U can choose the wrong magnetic order, or give one to a crystal that really has none."], "caution": "The crystal's structure or ground state is in some doubt; see the notes after the results.", "structure": {"cell": {"a": 5.927, "c": 21.297}, "sites": [["Ra", "3a", 0, 0, 0], ["Co", "9d", 0.5, 0, 0.5], ["V", "6c", 0, 0, 0.415], ["O", "6c", 0, 0, 0.213], ["O", "6c", 0, 0, 0.3366], ["O", "18h", 0.1612, 0.8388, 0.5595], ["H", "6c", 0, 0, 0.2594]], "relaxed_in": "r²SCAN+U (U = 2.3 eV on Co and 1 eV on V)", "starting_structure": "a guess, made by putting other elements into another crystal's structure, with its cell estimated from like compounds, by learned potentials and a fit to DFT's volumes"}, "values": {"band_gap_eV": 3.69, "gap_type": "between opposite spins", "valence_top_at": "zone-boundary point k = (0, 0, 1.5)", "conduction_bottom_at": "Γ", "least_direct_gap_eV": 3.82, "least_direct_gap_at": "zone-boundary point k = (0, 0.5, 1)", "band_gap_with_spin_orbit_eV": 3.69, "sizes_of_the_largest_moments_within_atomic_spheres_μB": {"Co": 2.57}}, "ground_state": {"method": "r²SCAN+U", "program": "dft", "energy_above_hull_meV_per_atom": 0, "band_gap_eV": 2.59, "band_gap_with_spin_orbit_eV": 2.59, "magnetic_order": "ferrimagnetic", "kind_of_order_is_decided_in_this_method": false}, "notes_on_the_results": {"notes": ["The valence top is in the majority spin, and the conduction bottom in the other.", "Spin–orbit coupling doesn't change the gap in r²SCAN+U on this structure, and so is taken not to change HSE06's.", "The remaining notes are on the crystal's structure and ground state.", "The magnetic order is undecided, since most of the net moment is that of Co spins, alone or in chains or layers, on which the other spins' couplings largely cancel, and no order was obtained that differs only in that these alternate."]}, "run_times": {"this_property": ["HSE06 single point with band energies (18 atoms, 36 k-points, bands at 5 k-points, spin-polarised): 90 s on 32 vCPUs (Intel Xeon)."]}}